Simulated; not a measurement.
{"formula": "Ni5RhIn3Sn3", "space_group": "Pmm2", "property": "orbital make-up of the electronic states", "method": {"name": "r²SCAN, with Löwdin's projections of the states", "program": "our DFT code", "known_error": "In our tests on 61 crystals, our DFT code and VASP agreed within 0.05 eV on a centre and 1 point on a share nine times in ten, but another choice of orbitals often changes a share by 10 to 60% of itself, and typically moves a centre by 0.1 eV, or by 0.3 for an early metal's d and 0.7 for a metal's p."}, "notes": ["Our DFT code projects the states on free atoms' orbitals, made orthogonal by Löwdin's method, and our own script averages over energy, so counts and shares are approximate.", "A shell's centre is the mean energy of the middle 80% of its filled states, over all its element's atoms, and its marks are the means around their 10% and 90% points. Its count includes its share of the bonds, so a formally empty shell has one too.", "Energies are from the Fermi level, and states are counted down to −12 eV, or −17 for In 5s, In 5p, Sn 5s and Sn 5p. A shell may have gaps between its marks, so its centre is a mean and needn't be a level. Weight in a distant band can pull a mark far out, and the centre too.", "Densities of states are of both spins, and are converged to about 5%, except beside narrow peaks and in dips. Those at the Fermi level are averaged over about 0.1 eV, so beside a steep edge they take in its tail.", "The rest of the states lies in shells that aren't named, such as most elements' outer s, or in no orbital, as between the atoms. Most metals' empty p shells aren't projected on, so their neighbours' counts and shares take in part of that weight.", "These states are calculated without spin–orbit coupling, which would split In 5p and Sn 5p."], "structure": {"cell": {"a": 4.387, "b": 5.227, "c": 9.126}, "sites": [["Ni", "1a", 0, 0, 0], ["Ni", "2g", 0, 0.2473, 0.2437], ["Ni", "2g", 0, 0.2486, 0.7564], ["Rh", "1b", 0, 0.5, 0.5017], ["In", "1c", 0.5, 0, 0.1644], ["In", "1c", 0.5, 0, 0.8375], ["In", "1d", 0.5, 0.5, 0.3245], ["Sn", "1a", 0, 0, 0.4971], ["Sn", "1b", 0, 0.5, 0.002], ["Sn", "1d", 0.5, 0.5, 0.6729]], "relaxed_in": "r²SCAN", "starting_structure": "a calculated one, made by putting other elements into a structure from the Materials Project or the Crystallography Open Database and relaxing it with the learned potential PET-OMat"}, "values": {"filled_shells": {"Ni 3d": {"electrons_per_atom": 8.9, "centre_eV": -1.98, "lower_mark_eV": -3.5, "upper_mark_eV": -1.0}, "Rh 4d": {"electrons_per_atom": 8.5, "centre_eV": -2.91, "lower_mark_eV": -4.9, "upper_mark_eV": -1.0}, "In 5s": {"electrons_per_atom": 1.2, "centre_eV": -6.15, "lower_mark_eV": -9.1, "upper_mark_eV": -2.7}, "In 5p": {"electrons_per_atom": 2.3, "centre_eV": -3.68, "lower_mark_eV": -8.3, "upper_mark_eV": -0.7}, "Sn 5s": {"electrons_per_atom": 1.5, "centre_eV": -7.85, "lower_mark_eV": -10.0, "upper_mark_eV": -3.3}, "Sn 5p": {"electrons_per_atom": 2.6, "centre_eV": -3.72, "lower_mark_eV": -7.0, "upper_mark_eV": -1.3}}, "states_at_the_fermi_level_per_eV_per_atom": 0.52, "mean_states_per_eV_per_atom_in_ranges_from_the_fermi_level": {"−1.5 to 0 eV": 1.14, "−0.3 to 0 eV": 0.5, "0 to 0.3 eV": 0.48, "0 to 1.5 eV": 0.45}, "shares_at_the_fermi_level_percent": {"Ni 3d": 56, "In 5p": 15, "Sn 5p": 14, "Rh 4d": 10, "Sn 5s": 2, "In 5s": 1, "the rest": 3}, "states_at_the_fermi_level_per_eV_per_atom_of_its_element": {"Ni 3d": 0.69, "Rh 4d": 0.6, "In 5s": 0.027, "In 5p": 0.31, "Sn 5s": 0.037, "Sn 5p": 0.29}}, "ground_state": {"method": "r²SCAN", "program": "our DFT code", "energy_above_hull_meV_per_atom": 34, "magnetic_order": "none"}, "notes_on_the_results": {"notes": ["Within 1.5 eV of the Fermi level the density of states, per eV and atom and averaged over about 0.1 eV, is highest (3.19) at −1.20 eV. It stays above half of that from −1.43 to −1.02 eV. Within 1.5 eV of the Fermi level it is lowest (0.34) at the upper end of that range."]}, "run_times": {"this_property": ["Our DFT code, r²SCAN single point with density of states (12 atoms, 224 k-points, 1,560-point k-mesh for the density of states): 72 s on 16 vCPUs (AMD EPYC)."]}}